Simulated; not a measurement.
{"formula": "Ti5Ta4Nb", "space_group": "C2/m", "property": "plasma frequency and Fermi velocity", "method": {"name": "r²SCAN", "program": "The DFT code and BoltzTraP2 26.3.1", "known_error": "In our tests on 28 metals, its plasma frequencies missed the measured ones by 13% in the median and were mostly too high, most of all in the magnets Fe and FeSn, at 1.7 and 2.6 times the measured."}, "notes": ["BoltzTraP2 interpolated the bands from 15263 irreducible k-points. The sums over the Fermi surface are at 300 K, without spin–orbit coupling. The plasma frequency is Drude's, unscreened. All electrons are taken to have one mean free path λ, which isn't calculated. Correlations that make electrons heavier are left out.", "These are the figures of the magnetic order that is given, and can change much with that order.", "The remaining notes are on the crystal's structure and ground state.", "r²SCAN can give a metal moments that are too large, or that the real one lacks, and can choose the wrong order."], "caution": "The crystal's structure or ground state is in some doubt; see the notes after the results.", "structure": {"cell": {"a": 16.562, "b": 3.3, "c": 6.588, "beta": 100.65}, "sites": [["Ti", "2a", 0, 0, 0], ["Ti", "4i", 0.196, 0, 0.084], ["Ti", "4i", 0.3973, 0, 0.6937], ["Ta", "4i", 0.2031, 0, 0.6077], ["Ta", "4i", 0.4027, 0, 0.2155], ["Nb", "2c", 0, 0, 0.5]], "relaxed_in": "r²SCAN", "starting_structure": "a calculated one from the Alexandria database"}, "values": {"plasma_frequency_eV": 3.54, "rms_fermi_velocity_1e5_m_per_s": 2.46, "resistivity_times_mean_free_path_1e-16_ohm_m2": 10.4, "lowest_plasma_frequency_eV": 2.71, "highest_plasma_frequency_eV": 4.74, "resistivity_times_mean_free_path_along_best_axis_1e-16_ohm_m2": 5.96, "resistivity_times_mean_free_path_along_worst_axis_1e-16_ohm_m2": 17.0}, "ground_state": {"method": "r²SCAN", "program": "dft", "energy_above_hull_meV_per_atom": 74, "magnetic_order": "antiferromagnetic"}, "notes_on_the_results": {"notes": ["The plasma frequency is 4.74 eV along b, 2.79 at 9° from [10−1] and 2.71 at 29° from the normal to the ab plane, with a root mean square of 3.54. On their own k-mesh, these sums have 1.41 states per eV and atom at the Fermi level.", "The resistivity times λ is 5.96 × 10⁻¹⁶ Ω m² along b, 16.1 at 15° from a and 17.0 at 15° from the normal to the ab plane, with a harmonic mean of 10.4.", "The remaining notes are on the crystal's structure and ground state.", "In its magnetic order, a distortion strains the crystal by up to 0.3% and shifts atoms by up to 0.02 Å, which is averaged out in the structure that is given."]}, "run_times": {"this_property": ["r²SCAN single point with band energies, 77 runs (20 atoms, 288 k-points, spin-polarised): from 2.0 min (bands at 304 k-points) to 4.1 min (bands at 382 k-points) on 16 vCPUs (AMD EPYC), summing to 3.6 h.", "BoltzTraP2, band interpolation and Boltzmann transport, 4 runs (20 atoms): from 6 s (42 bands, 123 irreducible k-points) to 48 s (44 bands, 2,524 irreducible k-points) on 4 vCPUs (AMD EPYC), summing to 72 s.", "BoltzTraP2, band interpolation and Boltzmann transport, 2 runs (20 atoms, 44 bands): 2.5 min (7,412 irreducible k-points) and 14 min (15,263 irreducible k-points) on 32 vCPUs.", "Together these used 67 vCPU-hours."]}}